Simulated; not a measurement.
{"formula": "Bi4Ti3O12", "space_group": "Aea2", "property": "elastic stiffness", "method": {"name": "r²SCAN, from the stresses under small strains with the atoms relaxed, at 0 K", "program": "dft", "known_error": "In our tests of r²SCAN on semiconductors and insulators without moments, the bulk modulus was typically 6% from the measured one (167 crystals), and the shear modulus 4%, mostly too high (57)."}, "notes": ["The values leave out spin–orbit coupling.", "The remaining notes are on the crystal's structure and ground state.", "With spin–orbit coupling a gap in r²SCAN is usually too narrow, so it needn't be nearer the real one than the gap without."], "caution": "Some of these results are doubtful; see the notes after them.", "values": {"bulk_modulus_GPa": null, "shear_modulus_GPa": null, "young_modulus_GPa": null, "poisson_ratio": null, "elastically_stable": null, "elastic_constants_GPa": null, "density_g_per_cm3": 7.93}, "measured": ["Measured: density 7.85 g/cm³ (orthorhombic)."], "structure": {"cell": {"a": 5.425, "b": 33.003, "c": 5.478}, "sites": [["Bi", "8b", 0.0006, 0.0662, 0], ["Bi", "8b", 0.023, 0.2114, 0.0219], ["Ti", "4a", 0, 0, 0.4551], ["Ti", "8b", 0.002, 0.3723, 0.9498], ["O", "8b", 0.0578, 0.1801, 0.4408], ["O", "8b", 0.0701, 0.4416, 0.9042], ["O", "8b", 0.2059, 0.3766, 0.6389], ["O", "8b", 0.2272, 0.11, 0.7009], ["O", "8b", 0.2387, 0.2501, 0.7443], ["O", "8b", 0.2454, 0.0092, 0.1687]], "relaxed_in": "r²SCAN", "starting_structure": "a calculated one from the Materials Project"}, "ground_state": {"method": "r²SCAN", "program": "dft", "energy_above_hull_meV_per_atom": 0, "magnetic_order": "none"}, "notes_on_the_results": {"notes": ["A strain of about 1% moves atoms by up to 0.27 Å, too far for the stresses to be taken as linear in it, so there are no reliable elastic constants. The crystal is very soft along that motion, or unstable. Atoms of the site O6, counting that element's sites in the structure's order, move furthest, one of them roughly along [101], under the strain ε₁ = −1%, ε₄ = +1.5% (x along a and y in the plane of a and b).", "A linear fit to the stresses all the same gives, in GPa, C₁₁ = 201, C₁₂ = 72.9, C₁₃ = 15.5, C₂₂ = 125, C₂₃ = 44.5, C₃₃ = 158, C₄₄ = 60.6, C₅₅ = 39.2, C₆₆ = 70.0 (atoms relaxed under strains of about 1%, x along a and y in the plane of a and b). Hill's mean of those gives a bulk modulus of 82.4 GPa and a shear modulus of 54.4 GPa. These numbers may be far off, and don't count as results.", "The remaining notes are on the crystal's structure and ground state.", "The ground state's band edges weren't searched for again with spin–orbit coupling, so its gap with that may be too wide.", "Without spin–orbit coupling, a wide gap in r²SCAN of an oxide of Bi is typically within about 10% of the measured edge of absorption."]}, "run_times": {"this_property": ["r²SCAN relaxation in a fixed cell for the elastic constants, 6 runs (38 atoms, 42 k-points): from 1.8 min (8 steps) to 3.9 min (12 steps) on 16 vCPUs, summing to 17 min."]}}